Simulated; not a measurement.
{"formula": "Ti4GaAl", "space_group": "P4/mmm", "property": "orbital make-up of the electronic states", "method": {"name": "r²SCAN, with Löwdin's projections of the states", "program": "our DFT code", "known_error": "In our tests on 61 crystals, our DFT code and VASP agreed within 0.05 eV on a centre and 1 point on a share nine times in ten, but another choice of orbitals often changes a share by 10 to 60% of itself, and typically moves a centre by 0.1 eV, or by 0.3 for an early metal's d and 0.7 for a metal's p."}, "notes": ["Our DFT code projects the states on free atoms' orbitals, made orthogonal by Löwdin's method, and our own script averages over energy, so counts and shares are approximate.", "A shell's centre is the mean energy of the middle 80% of its filled states, over all its element's atoms, and its marks are the means around their 10% and 90% points. Its count includes its share of the bonds, so a formally empty shell has one too.", "Energies are from the Fermi level, and states are counted down to −17 eV. A shell may have gaps between its marks, so its centre is a mean and needn't be a level. Weight in a distant band can pull a mark far out, and the centre too.", "Densities of states are of both spins, and are converged to about 5%, except beside narrow peaks and in dips. Those at the Fermi level are averaged over about 0.1 eV, so beside a steep edge they take in its tail.", "The rest of the states lies in shells that aren't named, such as most elements' outer s, or in no orbital, as between the atoms. Most metals' empty p shells aren't projected on, so their neighbours' counts and shares take in part of that weight."], "structure": {"cell": {"a": 3.181, "c": 9.709}, "sites": [["Ti", "2g", 0, 0, 0.3306], ["Ti", "2h", 0.5, 0.5, 0.1617], ["Ga", "1a", 0, 0, 0], ["Al", "1d", 0.5, 0.5, 0.5]], "relaxed_in": "r²SCAN", "starting_structure": "a calculated one from the Open Quantum Materials Database"}, "values": {"filled_shells": {"Ti 3d": {"electrons_per_atom": 2.9, "centre_eV": -1.38, "lower_mark_eV": -3.5, "upper_mark_eV": -0.4}, "Ga 4s": {"electrons_per_atom": 1.2, "centre_eV": -6.83, "lower_mark_eV": -8.8, "upper_mark_eV": -3.4}, "Ga 4p": {"electrons_per_atom": 2.6, "centre_eV": -2.72, "lower_mark_eV": -6.0, "upper_mark_eV": -0.7}, "Al 3p": {"electrons_per_atom": 2.6, "centre_eV": -2.72, "lower_mark_eV": -5.7, "upper_mark_eV": -0.7}}, "states_at_the_fermi_level_per_eV_per_atom": 0.55, "mean_states_per_eV_per_atom_in_ranges_from_the_fermi_level": {"−1.5 to 0 eV": 1.01, "−0.3 to 0 eV": 0.49, "0 to 0.3 eV": 0.6, "0 to 1.5 eV": 1.21}, "shares_at_the_fermi_level_percent": {"Ti 3d": 86, "Ga 4p": 6, "Al 3p": 5, "the rest": 2}, "states_at_the_fermi_level_per_eV_per_atom_of_its_element": {"Ti 3d": 0.71, "Ga 4s": 0.009, "Ga 4p": 0.21, "Al 3p": 0.17}}, "ground_state": {"method": "r²SCAN", "program": "our DFT code", "energy_above_hull_meV_per_atom": 62, "magnetic_order": "none"}, "notes_on_the_results": {"notes": ["Within 1.5 eV of the Fermi level the density of states, per eV and atom and averaged over about 0.1 eV, is highest (2.03) at −0.80 eV. It stays above half of that from −0.93 to −0.53 eV. Within 1.5 eV of the Fermi level it is lowest (0.48) at −0.20 eV."]}, "run_times": {"this_property": ["Our DFT code, r²SCAN single point with density of states (6 atoms, 484 k-points, 3,087-point k-mesh for the density of states): 53 s on 4 vCPUs (Intel Xeon)."]}}